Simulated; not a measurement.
{"formula": "InO", "space_group": "I4/mmm", "property": "point defect", "of": {"defect": "In vacancy"}, "method": {"name": "r²SCAN supercell at one k-point, searched from several starting structures in PBEsol, corrected for its size, and set against HSE06's band edges", "program": "VASP 6.6.1, with our DFT code for the band edges and the permittivity, and pydefect 0.10.1 for the correction", "known_error": "This sort of defect wasn't checked systematically, but donors' levels deeper than 0.1 eV were 0.4 eV from measured ones on average, and anion vacancies' 0.6 eV; formation energies were 0.5 eV off for Schottky and Frenkel pairs, nearly all in halides, and a like calculation of neutral oxygen vacancies was 0.8 eV off."}, "notes": ["Charges from +3 to −3 were calculated, in a supercell of 48 atoms whose images lie 9.6 Å apart. There, at one mean-value k-point, away from Γ, VASP relaxed 24 defect structures with PBEsol, and then, with r²SCAN, the best at each charge that the defect held. A relaxation stops, often at its first step in the second functional, once it is predicted to gain under 4 meV more in the first or 8 meV in the second, and that gain is counted. One that runs out of steps may have up to 50 meV left. The size correction (after Kumagai and Oba) uses a static permittivity of 9.4 to 11.8 by axis.", "Two or more of the vacancy's holes can bond the anions around it in many ways, and the search began from few of those. In our tests on cations' vacancies a wider one lowered some states by over 1 eV, and changed the stable charges of 25 of 38, mostly by adding a positive one low in the gap. So at the charges that hold that many holes the energy may be too high, and a stable charge or a level may be missing or wrong.", "O₂ is taken as no richer than at 1000 K and 1 bar, and all else is at 0 K.", "The remaining notes are on the crystal's structure and ground state.", "The gap of an oxide of Zn, Cd, In or tetravalent Sn in r²SCAN is often half the real one."], "caution": "Some of these results are doubtful; see the notes after them.", "structure": {"cell": {"a": 3.914, "c": 9.507}, "sites": [["In", "4e", 0, 0, 0.1458], ["O", "4d", 0, 0.5, 0.25]], "relaxed_in": "r²SCAN", "starting_structure": "a calculated one from the Alexandria database"}, "values": {"host_band_gap_eV": 1.64, "stable_charges": [1, -1, -2], "further_charges_may_be_stable": true, "transition_levels": [{"charges": "+1/-1", "above_valence_band_eV": 0.78, "below_conduction_band_eV": 0.85}, {"charges": "-1/-2", "above_valence_band_eV": 1.35, "below_conduction_band_eV": 0.29}], "formation_energy_with_fermi_level_at_valence_band_top_eV": {"+3": 4.91, "+1": 4.26, "0": 5.11, "-1": 5.83, "-2": 7.18, "-3": 9.28}, "formation_energy_with_fermi_level_in_mid_gap_eV": 5.02, "growth_for_these_energies": {"favours_the_defect": "most", "chemical_potentials_from_elements_at_0_K_eV": {"In": -0.03}, "in_equilibrium_with": ["solid In₂O₃ from the Materials Project"]}, "opposite_growth": {"chemical_potentials_from_elements_at_0_K_eV": {"In": 0.0}, "in_equilibrium_with": ["elemental In"], "adds_to_formation_energy_eV": 0.03}, "unpaired_electrons": {"+1": 0, "-1": 0, "-2": 1}, "capture_of_a_carrier": {"charge_before": 0, "captures": "hole", "zero_phonon_line_eV": 0.85, "relaxation_energy_eV": 0.74, "mean_phonon_energy_meV": 34, "huang_rhys_factor": 22.1, "classical_barrier_to_nonradiative_capture_eV": 0.0, "emission_peak_if_radiative_eV": null, "emission_width_at_300_K_eV": null}}, "ground_state": {"method": "r²SCAN", "program": "our DFT code", "energy_above_hull_meV_per_atom": 0, "magnetic_order": "none"}, "notes_on_the_results": {"notes": ["Aligned by the mean electrostatic potential, HSE06's valence-band top lies 0.35 eV below r²SCAN's, and its conduction-band bottom 0.20 eV above r²SCAN's, whose gap is 1.08 eV with the supercell's settings. Unless it is said below, a deep level stays put while those edges move, so its depth changes by that edge's shift.", "The level (+1/−1) takes more than one electron at once, but there the charge 0 lies 0.06 eV higher, so near that a negative U isn't shown.", "At a charge of +1, one O atom nearby moves 2.3 Å away from the site, and then has 2 In at 1.99 to 2.04 Å. At a charge of −1, its 4 nearest O (at first 2.19 Å away) move about 0.15 Å outwards. At a charge of −2, with one unpaired electron and 54% of the atoms' spin on one In, its 4 nearest O (at first 2.19 Å away) move by 0.1 to 0.3 Å outwards.", "At a charge of +3 it or the atoms near it can rearrange, but the best such structure that was found misses being stable by 0.64 eV where it comes nearest: one O atom nearby moves 2.2 Å away from the site, and then has 3 In at 2.20 to 2.36 Å.", "At a charge of 0 the defect can capture a hole from the valence-band top, which frees 0.85 eV. The atoms then move, by 5.4 amu^½ Å in mass-weighted distance, and give 0.74 eV to phonons, so the emission peaks at 0.11 eV. Of that relaxation, 0.18 eV is the correction for the cell's size, mostly for the ions' polarisation beyond it. The motion and its forces are only those within the cell. By the forces that set off that motion, the phonons' mean energy is 34 meV, and so the Huang–Rhys factor is 22. That makes the band 0.37 eV wide at half its height in the cold, and 0.49 eV at 300 K. The two states' parabolas cross 0.00 eV up, which is the classical barrier to capture without light. Any error in HSE06's gap passes into these energies. This capture is at the level (+1/0), 0.85 eV above the valence-band top and 0.79 eV below the conduction-band bottom. That isn't among the levels above, since the state at a charge of 0 misses being stable by 0.06 eV where it comes nearest. In that state, with one unpaired electron and 53% of the atoms' spin on one In, one O atom nearby moves 2.4 Å away from the site, and then has 2 In at 1.99 to 2.03 Å. Stiff modes rule the phonons' mean energy, so the Huang–Rhys factor is a lower bound. By these energies so much of what the capture frees goes to phonons that it would hardly give light, so its peak and width are only for information. In our tests in GaN, this method's emission peaks were 0.15 to 0.9 eV too low.", "That near the conduction-band bottom, and at so high a charge, (−1/−2) may not lie in the gap at all, given the error of the correction for the cell's size.", "These numbers aren't settled, and are only for information. With the Fermi level at the valence-band top, the formation energy came out at 4.56 eV at a charge of +2.", "The size correction reaches 2.6 eV, so the energy at a charge of −3 is less sure. Only the nearest neighbours are listed, so longer bonds may be left out."]}, "run_times": {"this_property": ["Our DFT code, r²SCAN single point (4 atoms, 128 k-points): 2 s on 4 vCPUs (AMD EPYC 9R45).", "Our DFT code, HSE06 single point with band energies (4 atoms, 243 k-points, bands at 1 k-point): 8 s on 16 vCPUs (AMD EPYC 9R45).", "Our DFT code, r²SCAN single point with band energies (4 atoms, 243 k-points, bands at 4 k-points): 3 s on 4 vCPUs (Intel Xeon 6975P-C).", "Our DFT code, r²SCAN DFPT Γ-point phonons, permittivity and Born charges with their ground state (4 atoms, 288 k-points, further k-points of its own for the field's response): 31 s on 4 vCPUs (Intel Xeon 6975P-C).", "pydefect, finite-size charge corrections, 41 runs: 2 to 3 s each on 4 vCPUs, summing to 90 s.", "Its runs, timed or not, include those on the perfect crystal, and any on an element, but not those behind its hull of competing phases."]}}